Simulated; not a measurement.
{"formula": "FeIrO4", "space_group": "P2/c", "property": "Bader charges", "method": {"name": "r²SCAN+U (U = 2.5 eV on Fe), with Bader's analysis of the density", "program": "our DFT code", "known_error": "In our tests on over 100 crystals, our DFT code's and VASP's mean charges of an element differed by 0.01 e in the median, and by about 0.3 e at most, in perchlorates, where our DFT code's match a calculation with all the electrons."}, "notes": ["Sites are numbered by element in the order of the structure's list, and are given only where an element's atoms differ by 0.05 e or more.", "A Bader charge is not an oxidation state: in a salt it's usually smaller, and in an alloy it also counts how the atoms share the space.", "Our own script averages the atoms' charges, and gives any maximum of the density on a bond between two like atoms of a non-metal or metalloid to those atoms.", "Electrons between the atoms, as in an electride, count as an atom's unless the density has a maximum there.", "The values leave out spin–orbit coupling.", "The remaining notes are on the crystal's structure and ground state.", "The magnetic orders were compared without spin–orbit coupling, which is strong on Ir, and can change which is lowest.", "r²SCAN+U can choose the wrong magnetic order, or give one to a crystal that really has none."], "caution": "The crystal's structure or ground state is in some doubt; see the notes after the results.", "values": {"mean_charges_e": {"Fe": 1.95, "Ir": 2.07, "O": -1.0}, "charges_of_unlike_sites_e": {"O1": -1.03, "O2": -0.98}, "mean_basin_volumes_Å3": {"Fe": 7.6, "Ir": 11.3, "O": 11.0}}, "structure": {"cell": {"a": 4.417, "b": 5.582, "c": 5.087, "beta": 91.49}, "sites": [["Fe", "2e", 0, 0.1484, 0.25], ["Ir", "2f", 0.5, 0.6513, 0.25], ["O", "4g", 0.2361, 0.1185, 0.5851], ["O", "4g", 0.2702, 0.388, 0.0751]], "relaxed_in": "r²SCAN+U (U = 2.5 eV on Fe)", "starting_structure": "a calculated one from the Open Quantum Materials Database"}, "ground_state": {"method": "r²SCAN+U", "program": "our DFT code", "energy_above_hull_meV_per_atom": 56, "magnetic_order": "ferrimagnetic"}, "notes_on_the_results": {"notes": ["The remaining notes are on the crystal's structure and ground state.", "Another structure of this formula, one from Alexandria in space group I4_1md, lies 48 meV per atom below the crystal.", "The crystal comes out as a metal with its U, which suits insulators: a U favours moments, and an order of charges or orbitals that would open a gap can be missed."]}, "run_times": {"this_property": ["Our DFT code, r²SCAN+U single point with Bader charges (12 atoms, 672 k-points, spin-polarised): 50 s on 16 vCPUs (AMD EPYC)."]}}